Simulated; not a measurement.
{"formula": "Ag", "space_group": "Fm-3m", "property": "relaxed structure and ground state", "method": {"name": "OFR2", "program": "VASP 6.6.1", "in_general": "The crystal is relaxed with density functional theory in VASP, a plane-wave PAW code, using OFR2, a meta-GGA functional that takes the density's Laplacian in place of the orbitals' kinetic energy, with spin. DFT starts from a learned potential's guess (PET-MAD or PET-OMat) where that lies near the starting structure, and from the starting structure too where the guess goes far. A few collinear magnetic orders are tried wherever a moment survives, and the relaxation keeps the starting symmetry unless such an order lowers it. All this is at 0 K, for perfectly ordered crystals, without zero-point energy, spin–orbit coupling, a Hubbard U or long-range dispersion forces. VASP gives the energies, forces and stresses, and our own optimiser moves the atoms and the cell, with the stress corrected for the finite cutoff. In our tests 14 of 17 magnets with up to four atoms gave a result, for 4 to 38 core-hours each, and most larger ones hadn't after three hours on 16 CPUs. Its stress missed its energy's slope by enough to move the volumes of elemental H, Mn and Fe by 4 to 5%, and its forces on Zr were noisy by up to 0.08 eV/Å. Two elements that it doesn't take here converged in it to energies that seem too low by over 0.1 eV per atom, and a compound could do the same."}, "structure": {"cell": {"a": 4.066}, "sites": [["Ag", "4a", 0, 0, 0]], "relaxed_in": "OFR2", "starting_structure": "a measured one from the Crystallography Open Database", "before_relaxation": {"space_group": "Fm-3m", "cell": {"a": 4.086}, "sites": [["Ag", "4a", 0, 0, 0]]}}, "values": {"volume_Å3_per_atom": 16.81, "density_g_per_cm3": 10.66, "formation_energy_eV_per_atom": 0.0, "band_gap_eV": 0.0, "magnetic_order": "none"}, "measured": ["Measured at 293 K: a = 4.086 Å (Suh et al., Journal of Materials Science, 1988; COD 9013045). The relaxed volume is 1.5% smaller."], "notes_on_the_results": {"notes": ["Relaxed Ag: space group Fm-3m, 1 atom in the primitive cell, 16.81 Å³ per atom, 10.66 g/cm³", "Neighbours: Ag has 12 Ag at 2.88 Å [cuboctahedron].", "Formation energy: 0.000 eV per atom, from fcc Ag (space group Fm-3m).", "Magnetism: no moments. No lower state came from starting with parallel spins.", "Band gap (OFR2): none, so it is a metal. The density of states at the Fermi level, averaged over about 0.1 eV, is 0.26 per eV per atom."]}, "run_times": {"this_calculation": ["VASP, OFR2 single point, 3 runs (1 atom, light settings): from 27 s (13×13×13 k-mesh) to 36 s (13×13×13 k-mesh, spin-polarised) on 4 vCPUs (Intel Xeon), summing to 95 s.", "The learned potential PET-OMat, finite-difference Hessian to precondition DFT's relaxation, 2 runs (1 atom): 8 to 9 s each on 4 vCPUs (AMD EPYC).", "VASP, OFR2 relaxation, 2 runs (1 atom, 3 steps): 76 s (14×14×14 k-mesh) and 2.4 min (19×19×19 k-mesh) on 4 vCPUs (Intel Xeon).", "VASP, OFR2 single point with band energies (1 atom, 14×14×14 k-mesh, bands at 199 k-points): 73 s on 4 vCPUs (Intel Xeon).", "Together these used 27 vCPU-minutes."]}}